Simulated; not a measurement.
{"formula": "CaTiPt", "space_group": "P4/nmm", "property": "relaxed structure and formation energy", "method": {"name": "r²SCAN", "program": "dft", "known_error": "On alloys and other crystals with few anions or none in our tests, it missed measured formation enthalpies by 0.05 eV per atom and volumes by 1.5% on average. Its competing phases and elements may have used any of our builds. Put on one zero, their energies agreed within 0.13 meV per atom in nine of ten, but about one magnetic run in fifty ended in another state."}, "notes": ["A learned potential took the relaxation's first steps, and DFT finished it. No distortion of lower symmetry was looked for, except any that an order of spins or orbitals brings, so the crystal may be unstable against one.", "The values with spin–orbit coupling rest on a further run, with no atom moved. All the others leave it out.", "The hull is built from a list of measured and predicted phases of these elements, in the same method. Most of those were relaxed by a learned potential and then loosely by DFT, which in a few left the potential's cell as it was.", "In our tests the cohesive energies of 22 transition metals missed by 0.4 eV per atom on average, and a compound carries its elements' errors in proportion.", "The states at the Fermi level are averaged over about 0.1 eV.", "The formation energy is relative to fcc Ca, ω-Ti (lower in r²SCAN than its usual form) and fcc Pt.", "Our list of phases has no other structure of this formula, so none was compared."], "values": {"formation_energy_eV_per_atom": -0.788, "energy_above_hull_meV_per_atom": 27, "cohesive_energy_eV_per_atom": 4.94, "band_gap_eV": 0.0, "states_at_fermi_level_per_eV_per_atom": 0.81, "unenhanced_sommerfeld_coefficient_mJ_per_K2_per_mol_of_atoms": 1.91, "density_g_per_cm3": 6.91, "volume_Å3_per_atom": 22.67, "magnetic_order": "none", "formation_energy_with_spin_orbit_eV_per_atom": -0.792, "band_gap_with_spin_orbit_eV": 0.0, "states_at_fermi_level_with_spin_orbit_per_eV_per_atom": 0.89, "dimensions_of_bonding": 3, "is_polar": false, "nearest_neighbours_Å": {"Ti–Pt": 2.55, "Ca–Pt": 3.18}, "neighbours": {"Ca": "5 Pt (1 at 3.18 and 4 at 3.37 Å), 4 Ti at 3.34 Å and 4 Ca at 3.68 Å", "Ti": "4 Pt at 2.55 Å, 4 Ti at 3.13 Å and 4 Ca at 3.34 Å [distorted cuboctahedron]", "Pt": "4 Ti at 2.55 Å and 5 Ca (1 at 3.18 and 4 at 3.37 Å)"}, "lowest_mixture_of_other_formulas": [{"formula": "Ca3Pt2", "space_group": "R-3", "share_of_atoms": 0.556, "formation_energy_eV_per_atom": -0.911, "structure_is_from": "the Materials Project"}, {"formula": "Ti3Pt", "space_group": "Pm-3n", "share_of_atoms": 0.444, "formation_energy_eV_per_atom": -0.694, "structure_is_from": "the Materials Project"}], "energy_above_that_mixture_meV_per_atom": 27}, "structure": {"origin_choice": 2, "cell": {"a": 4.426, "c": 6.943}, "sites": [["Ca", "2c", 0.25, 0.25, 0.361], ["Ti", "2a", 0.75, 0.25, 0], ["Pt", "2c", 0.25, 0.25, 0.8183]], "relaxed_in": "r²SCAN", "before_relaxation": {"source": "a calculated one from the Alexandria database", "space_group": "P4/nmm", "origin_choice": 2, "cell": {"a": 4.44, "c": 6.97}, "sites": [["Ca", "2c", 0.25, 0.25, 0.3595], ["Ti", "2a", 0.75, 0.25, 0], ["Pt", "2c", 0.25, 0.25, 0.8164]]}}, "notes_on_the_results": {"notes": ["No lower state came from starting with parallel or opposed spins."]}, "run_times": {"relaxation_and_ground_state": ["The learned potential PET-MAD, first guess at the structure, which DFT may not use (6 atoms): 23 s on 4 vCPUs (Intel Xeon).", "r²SCAN single point, 11 runs: from 6 s (6 atoms, 392 k-points, light settings) to 22 s (12 atoms, 196 k-points, spin-polarised, light settings) on 4 vCPUs (AMD EPYC), summing to 2.5 min.", "r²SCAN single point, 2 runs (12 atoms, spin-polarised, light settings): 11 s (200 k-points) and 11 s (192 k-points) on 16 vCPUs (AMD EPYC).", "r²SCAN relaxation (6 atoms, 294 k-points, 4 steps): 17 s on 4 vCPUs (AMD EPYC).", "r²SCAN single point with band energies (6 atoms, 384 k-points, bands at 165 k-points): 14 s on 4 vCPUs (AMD EPYC).", "r²SCAN single point with density of states (6 atoms, 245 k-points, 1,960-point k-mesh for the density of states): 12 s on 4 vCPUs (AMD EPYC).", "r²SCAN+SOC single point with density of states (6 atoms, 245 k-points, 1,960-point k-mesh for the density of states): 20 s on 16 vCPUs (AMD EPYC).", "Together these used 25 vCPU-minutes."]}}